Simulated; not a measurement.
{"formula": "GaAl7O12", "space_group": "R-3", "property": "Seebeck coefficient against doping and temperature", "of": {"carriers": "electrons"}, "method": {"name": "Boltzmann equation at a constant relaxation time, on r²SCAN's bands with spin–orbit coupling", "program": "The DFT code and BoltzTraP2 26.3.1"}, "notes": ["BoltzTraP2 interpolated the bands from 88 k-points that symmetry leaves distinct, and misses further points near the edges by about 3 meV.", "Each mass is that of one parabolic band with as many electrons and the same conductivity or Seebeck coefficient.", "The values without an axis are for grains of all orientations side by side.", "While one sign of carrier conducts, the coefficient depends on how the relaxation time changes with energy, and not on its length. The second set of values has scattering in proportion to the density of states, which in doped crystals missed measurements by more, nearly always falling short, and sometimes had the wrong sign.", "The highest power factor is sought among the dopings of 10¹⁷ to 10²¹ per cm³ that give the coefficient the carriers' own sign, and leave the Fermi level within 0.5 eV of the gap.", "Doping only moves the Fermi level in the static crystal's bands, which is crude at 10²¹ per cm³. Phonon drag and polarons are left out, and whether the crystal can be so doped or so heated isn't calculated.", "The remaining notes are on the crystal's structure and ground state.", "The gap in r²SCAN is typically 20 to 30% too narrow, by our tests."], "caution": "Some of these results are doubtful; see the notes after them.", "structure": {"cell": {"a": 9.575, "c": 13.056}, "sites": [["Ga", "6c", 0, 0, 0.1435], ["Al", "6c", 0, 0, 0.3511], ["Al", "18f", 0.0017, 0.5011, 0.1475], ["Al", "18f", 0.0024, 0.5004, 0.3514], ["O", "18f", 0.0005, 0.347, 0.7513], ["O", "18f", 0.0025, 0.1565, 0.2523], ["O", "18f", 0.0138, 0.179, 0.5833], ["O", "18f", 0.0139, 0.8276, 0.0815]], "relaxed_in": "r²SCAN", "starting_structure": "an ordered model of a disordered alloy, made by putting other elements into a structure from the Materials Project or the Crystallography Open Database and relaxing it with the learned potential PET-OMat"}, "values": {"net_doping_per_cm3": [1e+18, 1e+19, 1e+20, 1e+21], "seebeck_coefficient_microvolt_per_K": {"300 K": [-383, -194, -59, null], "600 K": [-473, -278, -110, null], "900 K": [-527, -330, -150, null]}, "seebeck_coefficient_with_scattering_by_density_of_states_microvolt_per_K": {"300 K": [-333, -152, -36, null], "600 K": [-423, -230, -73, null], "900 K": [-475, -279, -105, null]}, "seebeck_coefficient_by_axis_microvolt_per_K": {"a": {"300 K": [-383, -194, -59, null], "600 K": [-473, -279, -110, null], "900 K": [-527, -331, -150, null]}, "c": {"300 K": [-383, -194, -59, null], "600 K": [-473, -278, -110, null], "900 K": [-526, -330, -150, null]}}, "conductivity_over_relaxation_time_1e18_per_ohm_m_s": {"300 K": [0.065, 0.65, 6.1, null], "600 K": [0.063, 0.63, 5.9, null], "900 K": [0.061, 0.6, 5.8, null]}, "conductivity_over_relaxation_time_by_axis_1e18_per_ohm_m_s": {"a": {"300 K": [0.067, 0.66, 6.2, null], "600 K": [0.064, 0.64, 6.1, null], "900 K": [0.062, 0.62, 5.9, null]}, "c": {"300 K": [0.062, 0.61, 5.8, null], "600 K": [0.06, 0.59, 5.6, null], "900 K": [0.057, 0.57, 5.4, null]}}, "fermi_level_above_the_conduction_band_bottom_eV": {"300 K": [-0.05, 0.02, 0.17, null], "600 K": [-0.15, -0.03, 0.16, null], "900 K": [-0.28, -0.1, 0.14, null]}, "conductivity_mass_in_electron_masses": {"300 K": [0.43, 0.44, 0.46, null], "600 K": [0.45, 0.45, 0.47, null], "900 K": [0.47, 0.47, 0.49, null]}, "seebeck_mass_in_electron_masses": {"300 K": [0.42, 0.42, 0.43, null], "600 K": [0.43, 0.43, 0.44, null], "900 K": [0.43, 0.43, 0.44, null]}, "highest_power_factor_over_relaxation_time_1e10_W_per_m_K2_s": {"300 K": 2.7, "600 K": 7.4, "900 K": 13}, "doping_at_that_power_factor_per_cm3": {"300 K": 3e+19, "600 K": 7e+19, "900 K": 1e+20}, "seebeck_coefficient_at_that_power_factor_microvolt_per_K": {"300 K": -129, "600 K": -136, "900 K": -137}, "gap_of_these_bands_eV": 6.36}, "ground_state": {"method": "r²SCAN", "program": "dft", "energy_above_hull_meV_per_atom": 8, "magnetic_order": "none"}, "notes_on_the_results": {"notes": ["The bands have a gap of 6.36 eV, against a gap of 6.36 eV without spin–orbit coupling.", "Within 0.3 eV of their bottom, the conduction bands have minima at Γ (one valley).", "A null Seebeck coefficient at one doping is where the Fermi level would lie over 0.5 eV beyond the gap, which wasn't calculated."], "on_the_method": {"known_error": "In our only tests with gaps over 1 eV in r²SCAN, on three oxides and TiCoSb, whose gaps reach 2.2 eV, it fell short of all 14 measured coefficients, typically by a third."}}, "run_times": {"this_property": ["r²SCAN+SOC single point with band energies, 3 runs (40 atoms, 32 k-points): from 19 s (bands at 22 k-points) to 55 s (bands at 66 k-points) on 16 vCPUs (AMD EPYC), summing to 1.8 min.", "BoltzTraP2, band interpolation and Boltzmann transport (40 atoms, 22 bands, 88 irreducible k-points): 6 s on 4 vCPUs (AMD EPYC).", "BoltzTraP2, band interpolation and search for valleys (40 atoms, 22 bands, 88 irreducible k-points): 3 s on 4 vCPUs (AMD EPYC).", "Together these used 29 vCPU-minutes."]}}